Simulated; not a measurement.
{"title": "Selective deposition: Ru(EtCp)₂ [bis(ethylcyclopentadienyl)ruthenium] on a layer of the inhibitor HCOOH [formic acid] on bare Cu(111)", "layer": {"each_molecule_binds_by": "HCOOH → CHO₂* + ½ H₂", "molecules_in_the_full_cell": 10, "molecules_per_nm2": 6.7, "note": "The layer is taken as given here, whether or not it would form and last at a process's temperature."}, "notation": "A star marks what is bound to the surface, and an inhibitor's group is written as its formula in square brackets.", "series": [{"series": "Selective deposition: Ru(EtCp)₂ [bis(ethylcyclopentadienyl)ruthenium] on a layer of HCOOH [formic acid] on each surface", "what_changes": "the surface"}, {"series": "Selective deposition: each precursor on a layer of HCOOH [formic acid] on bare Cu(111)", "what_changes": "the precursor"}, {"series": "Selective deposition: Ru(EtCp)₂ [bis(ethylcyclopentadienyl)ruthenium] on a layer of each inhibitor on bare Cu(111)", "what_changes": "the inhibitor"}], "method": {"slab": "The slab was cut from the bulk crystal, with 4 atomic layers. The lowest 2 are held at the bulk's places. Its pattern was then repeated in a wider cell. Learned potentials proposed the layer's packing. For this record DFT relaxed all but the 54 held atoms of the slab's 148 (Cu₁₀₈C₁₀H₁₀O₂₀), in a periodic cell of 13.08 by 13.08 Å at 120° (1.48 nm²) that is 27.5 Å high. Those atoms and that height are the full layer's.", "dft": "Plane-wave PAW DFT, with a cutoff of 540 eV (around which the plane waves fade out), a 2×2 mesh of k-points shifted from Γ by 0.5 and 0.5 of a step, Gaussian smearing of 0.2 eV and a dipole correction. Each gas is one molecule in a box, at the same cutoff. Structures were converged on r²SCAN+rVV10's own forces, to 0.05 eV/Å, or at worst 0.1, unless a doubt says otherwise, by our optimiser, in which a learned potential only chooses the next point. Each energy is then a single point with a search for lower electronic states, magnetic ones included. The values in optB88-vdW and rev-vdW-DF2 are such single points on r²SCAN+rVV10's structures, and not those methods' own minima or saddles.", "search": "The structures were proposed by the potential PET-MAD (PET-MAD-S 1.6, learned from r²SCAN without spin), with D3(BJ) added. For binding, the whole precursor was dropped on the layer from up to 30 starts, and the lowest were briefly annealed with the layer. A reaction's own start counts as bound too, unless the potential's way in to it has a hump that would hinder it. A lower start behind such a hump is noted, or listed as a reaction if it binds by over 1.8 eV. Each search's energies count from the lowest, in DFT, of a few forms of the layer alone, among them any lower one that it had itself made. These reactions were searched, unless a note says otherwise: up to three sorts with the face itself, at the roomiest places that the layer leaves, and the likeliest of a few sorts of attack on the inhibitor. For each, the precursor was lowered into the layer from up to 30 starts, held with its bonds half made, and annealed. The lowest structures were climbed to saddles, or scanned along those bonds. Where the top was low, the precursor was also drawn back out by stages, to look for a higher point on its way in. DFT then converged the best path's top and its products, but didn't follow the path between them. A saddle has a negative curvature in DFT along the reacting bonds, and may have soft unstable motions besides. Where none was reached, the top is a structure that springs held, without the springs' energy, which can lie above or below the true saddle. Where the way in has a top too, the values are for the one whose free energy at 500 K is estimated to be higher, and each rate takes whichever is higher by its own method and temperature. One search or more was repeated with springs that keep the face's reacting atoms or the attacked inhibitor in place, as its first path had strayed. That can also bar a real path, such as one that pulls an atom out of the face. A second learned potential also annealed some of the best structures, and its structure is used where DFT found that clearly lower. A lower pose or path, or another reaction altogether, may exist.", "warnings": "The optimiser's points go through the program's interface for dynamics, which can warn of a trajectory's energy whenever the search jumps to an unrelated structure. A real change of electronic state at a given structure shows against its single point, and is then listed as a doubt.", "states": "All of these are r²SCAN+rVV10's, unless a key names another method. An atom's number is its place in the cell, and a bonded neighbour is any atom within about 1.3 times the sum of the covalent radii, which at a saddle can be a mere contact. Energies count from the surface before the step, with any arriving gas far away. The dipole is the whole cell's, and is positive where its positive end is on top. The room above a site is the mean distance to the inhibitors' nearest heavy atom from points 1.5, 3 and 4.5 Å above it, each counted up to 6 Å. Positions are those of the precursor and the atoms that hold it, with the vacuum along +z.", "rates": "Rates are by transition-state theory, from each named method's energies on r²SCAN+rVV10's structures, with a value for each temperature. The spread is the range of the methods' logarithms. rev-vdW-DF2 and optB88-vdW are close kin, so their agreement shows little. Gases are ideal, with their translation, rigid rotation, symmetry number and spin. Estimated vibrations come from a rule of ours, which turns a gas's rigid motions into soft vibrations and is fitted to calculated ones, so their prefactors are only typical ones. On 919 calculated states, most of them outside that fit, it misses the free energy's thermal part by 12% on average (about 13-fold in a rate at 280 °C), and by far more with bulky ligands, so it's shifted to match a like calculated state where there is one. For a bulky precursor that is bonded or reacting on an insulator's layer, that shift instead comes from fits of ours to how tightly its structure is held, made on about 4,000 calculated states. With each face left out in turn, they miss those states' thermal part by 5% on average (about threefold in a rate at 250 °C). They're less sure in the most crowded states, and at a top that is no saddle. On a conductor's layer the same fits are used, and are less sure, since they were made on insulators. They're corrected there by half of their mean miss on the clean face, for that precursor or else for others. Every site is taken to cover 0.2 nm², to match the calculated one, to ignore its neighbours and to trap each molecule that strikes it while it's empty. Desorption follows from that by detailed balance. “At once” marks a constant over kT/h, about 10¹³ s⁻¹, where this theory fails and no spread is given. A reaction's rate is how fast an unreacted site is converted for good, if that were its only reaction. A product can fall back until its by-product leaves, or until a further step uses it up, which is assumed to take a second. Only the time that a site spends unreacted is counted, so a rate can exceed that step's. An H atom that splits off an arriving molecule on a metal is assumed not to return. The rate includes the wait for a molecule, so it can't exceed the collisions, and methods that all reach that limit may still differ on the barrier. Tunnelling, other conformers and a weakly bound molecule's free gliding are left out, so the spread isn't the whole error. These are single steps on an ideal face, and not rates of growth."}, "known_errors": ["This method's transition states missed our check against measurements: r²SCAN+rVV10 put 18 of 19, mostly of small molecules on silicon and metals, lower against the gas than experiments do, and was off by 0.38 eV on average (76% of their mean size, or 3.7 decades in a rate at 250 °C), and rev-vdW-DF2 by 0.30 eV (59%). A second check judged r²SCAN+rVV10's mean errors by pass marks that we fixed beforehand. Its measurements are mostly of small molecules, and its desorptions mostly of weakly bound ones, near 200 K. The 55 free-energy barriers to desorption from metals were 22% off, mostly too high, which passes, but is no better than guessing one value for all (rev-vdW-DF2 was 30% off, mostly too low, and misses). Without Au and Ag r²SCAN+rVV10's error is 32%, which would miss. The 31 on bare oxides and graphite were 18% off, which passes (rev-vdW-DF2 was 29% off, and misses). The 20 prefactors of desorption were 1.5 decades off, mostly too high, which only just passes, but is no better than guessing one value for all. The 16 free-energy barriers to a first reaction on metals were 26% off, mostly too low, which misses (rev-vdW-DF2 was 26% off, mostly too low, and misses). The 14 free-energy barriers to a layer's decomposition on metals were 51% off, mostly too high, which misses, and is no better than guessing one value for all (rev-vdW-DF2 was 50% off, and misses). The worst was four times too high, in a perfect layer that left its fragments no free site, and 3 more layers gave no value. The 10 chances that a precursor reacts at a collision were 4.2 decades off, too high in 8, which misses, and is no better than guessing one value for all (rev-vdW-DF2 was 4.0 decades off, too high in 8, and misses). About half of those references are our estimates from the dose that saturates a face, whereas the calculation is for its best site. The 12 chances that H₂ or CH₄ reacts at a collision with a metal were 1.6 decades off, too high in 12, which passes (rev-vdW-DF2 was 1.0 decades off, too high in 10, and passes). The 43 full layers' densities were 27% off, which misses. On metals the outcome was right for 42 of 43 molecules that react on heating, and 18 of 27 that leave whole, which misses. Another 5 of its slowest cases hadn't ended. No rate was checked for a precursor of Mo, Ru or Hf, on a native oxide, or for any precursor on a layer.", "The layer is one packing in a small periodic cell, on an ideal slab, and a missing molecule repeats in every cell. A real layer has a range of gaps, and boundaries and dirt, and can spread aside to make room. A co-reactant can also change it, as by hydrolysing a silane's remaining ligands. So these numbers don't say whether a real film grows. No barrier in a layer has been checked against a measurement.", "Forty cases on layers were searched again, from another seed and with twice the effort. In r²SCAN+rVV10, 76 bound states moved by 0.06 eV on average (5% of the binding), and three were lower by 0.2 to 0.9 eV. 126 reactions' tops moved by 0.15 eV (13% of their mean distance from the gas's level): 12 were lower by 0.2 to 1.3 eV, and 14 higher by 0.2 to 1.0. So the fastest rate at 250 °C moved over a hundredfold on 17 of 75 faces. Both searches share their potentials and their rules for sites, and can miss the same path.", "Outside the rates, energies are electronic ones, extrapolated to no smearing, with no zero-point, thermal or entropy terms and no spin–orbit coupling. They hold for this slab and coverage, and the slab's size wasn't varied for this case.", "These are calculated steps on ideal slabs, and no forecast of whether or where a film grows, even where the methods agree. A rule that we built on such steps called 22 of 50 published cases of selective deposition rightly (44%), where always saying “no selectivity” gets 25."], "on_the_full_layer": {"the_layer_alone": {"room_above_the_roomiest_site_Å": 2.0, "work_function_eV": 3.89, "dipole_e_Å": 0.85}, "binding": {"value": {"quantity": "adsorption energy of the whole precursor, which is negative where it binds", "eV": {"r²SCAN+rVV10": -0.99, "optB88-vdW": -1.15, "rev-vdW-DF2": -0.84}, "agreement": "The slab's 3 methods with dispersion agree on the sign, and span 0.31 eV, or 31% of r²SCAN+rVV10's value."}, "held_by": "no bond or hydrogen bond, going by distances", "shortest_distances_Å": {"its Ru to an inhibitor's H": 2.9}, "height_of_its_Ru_above_the_undisturbed_layer's_highest_heavy_atom_Å": 3.3, "bader_charge_of_the_bound_molecule_e": 0.04}, "reactions": [{"sort": "scission of its Ru–EtCp bond", "equation": "Ru(EtCp)₂ → Ru(EtCp)* + EtCp*", "outcome": "Its products didn't keep their bonds as DFT relaxed them."}, {"sort": "scission of one of its C–H bonds", "equation": "Ru(EtCp)₂ → C₁₄H₁₇Ru* + H*, by C–H scission"}, {"sort": "an attack at the O that anchors the inhibitor, with a ligand going to the face's Cu", "equation": "[CHO₂]* + Ru(EtCp)₂ → EtCp* + [CHO₂]Ru(EtCp)*", "outcome": "Its products didn't keep their bonds as DFT relaxed them."}], "rates": {"celsius": [150, 250, 350], "gas_pressure_Pa": 10, "log10_collisions_with_a_site_per_second": [4.2, 4.1, 4.1], "the_whole_molecule": {"vibrations": "estimated", "entropy_of_adsorption_J_per_mol_K_at_250_C_and_1_bar": -198, "desorption": {"log10_prefactor_per_second_at_250_C": 18.2, "arrhenius_activation_energy_eV_at_250_C": {"r²SCAN+rVV10": 0.87, "rev-vdW-DF2": 0.73, "optB88-vdW": 1.04}, "log10_rate_constant_per_second": {"r²SCAN+rVV10": [7.8, 9.8, 11.2], "rev-vdW-DF2": [9.5, 11.2, 12.3], "optB88-vdW": [5.9, 8.3, 9.8], "spread": [3.6, 2.9, 2.5]}}, "log10_share_of_sites_taken_if_it_did_not_react": {"r²SCAN+rVV10": [-3.6, -5.7, -7.1], "rev-vdW-DF2": [-5.3, -7.1, -8.2], "optB88-vdW": [-1.7, -4.1, -5.7], "spread": [3.6, 3.0, 2.5]}}, "reactions": [{"equation": "Ru(EtCp)₂ → C₁₄H₁₇Ru* + H*, by C–H scission"}]}}, "on_the_layer_with_one_molecule_missing": {"the_layer_alone": {"room_above_the_roomiest_site_Å": 3.0, "work_function_eV": 3.98, "dipole_e_Å": 0.77}, "binding": {"value": {"quantity": "adsorption energy of the whole precursor, which is negative where it binds", "eV": {"r²SCAN+rVV10": -0.97, "optB88-vdW": -1.15, "rev-vdW-DF2": -0.84}, "agreement": "The slab's 3 methods with dispersion agree on the sign, and span 0.31 eV, or 32% of r²SCAN+rVV10's value."}, "held_by": "no bond or hydrogen bond, going by distances", "shortest_distances_Å": {"its Ru to an inhibitor's H": 2.84}, "height_of_its_Ru_above_the_undisturbed_layer's_highest_heavy_atom_Å": 3.3, "bader_charge_of_the_bound_molecule_e": 0.03}, "reactions": [{"sort": "scission of its Ru–EtCp bond", "equation": "Ru(EtCp)₂ → Ru(EtCp)* + EtCp*", "outcome": "Its products didn't keep their bonds as DFT relaxed them."}, {"sort": "scission of one of its C–H bonds", "equation": "Ru(EtCp)₂ → C₁₄H₁₇Ru* + H*, by C–H scission"}, {"sort": "an attack at the O that anchors the inhibitor, with a ligand going to the face's Cu", "equation": "[CHO₂]* + Ru(EtCp)₂ → EtCp* + [CHO₂]Ru(EtCp)*", "outcome": "Its products didn't keep their bonds as DFT relaxed them."}], "rates": {"celsius": [150, 250, 350], "gas_pressure_Pa": 10, "log10_collisions_with_a_site_per_second": [4.2, 4.1, 4.1], "the_whole_molecule": {"vibrations": "estimated", "entropy_of_adsorption_J_per_mol_K_at_250_C_and_1_bar": -198, "desorption": {"log10_prefactor_per_second_at_250_C": 18.2, "arrhenius_activation_energy_eV_at_250_C": {"r²SCAN+rVV10": 0.85, "rev-vdW-DF2": 0.73, "optB88-vdW": 1.04}, "log10_rate_constant_per_second": {"r²SCAN+rVV10": [8.0, 10.0, 11.3], "rev-vdW-DF2": [9.5, 11.2, 12.3], "optB88-vdW": [5.9, 8.2, 9.8], "spread": [3.6, 3.0, 2.5]}}, "log10_share_of_sites_taken_if_it_did_not_react": {"r²SCAN+rVV10": [-3.9, -5.9, -7.2], "rev-vdW-DF2": [-5.3, -7.1, -8.2], "optB88-vdW": [-1.7, -4.1, -5.7], "spread": [3.6, 3.0, 2.5]}}, "reactions": [{"equation": "Ru(EtCp)₂ → C₁₄H₁₇Ru* + H*, by C–H scission"}]}}, "run_times": ["annealing of the layer with the learned potential PET-MAD and D3(BJ), 2 runs (144 to 148 atoms): 318 to 647 s each on 16 vCPUs (AMD EPYC).", "search for the precursor's poses on the layer with the learned potential PET-MAD and D3(BJ), 2 runs (177 to 181 atoms): 956 to 1,156 s each on 16 vCPUs (AMD EPYC).", "search for the precursor's reaction in the layer with the learned potential PET-MAD and D3(BJ), 7 runs (177 to 181 atoms): 2,048 to 4,301 s each on 16 vCPUs (AMD EPYC, Intel Xeon).", "r²SCAN+rVV10 relaxation of a molecule in the DFT code, with the learned potential PET-MAD choosing the steps, 2 runs (33 atoms): 48 to 336 s each on 16 vCPUs (AMD EPYC).", "r²SCAN+rVV10 single point of a molecule in the DFT code, with a search for lower electronic states (33 atoms): 36 s on 16 vCPUs (AMD EPYC).", "r²SCAN+rVV10 relaxation, with the learned potential PET-MAD choosing the steps, 19 runs (144 to 181 atoms): 98 to 2,085 s each on 16 vCPUs (AMD EPYC, Intel Xeon).", "anneals by molecular dynamics, and relaxations with a learned potential, and not DFT, 6 runs (177 to 181 atoms): 86 to 186 s each on one shared H100.", "r²SCAN+rVV10 single point, with a search for lower electronic states, 8 runs (144 to 181 atoms): 949 to 2,179 s each on 16 vCPUs (AMD EPYC).", "r²SCAN+rVV10 search for a saddle in the DFT code, with the learned potential PET-MAD choosing the steps, 4 runs (177 to 181 atoms): 523 to 1,996 s each on 16 vCPUs (AMD EPYC, Intel Xeon).", "rev-vdW-DF2 single point, with a search for lower electronic states, 8 runs (144 to 181 atoms): 566 to 1,634 s each on 16 vCPUs (AMD EPYC, Intel Xeon).", "optB88-vdW single point, with a search for lower electronic states, 8 runs (144 to 181 atoms): 616 to 2,136 s each on 16 vCPUs (AMD EPYC, Intel Xeon).", "rev-vdW-DF2 single point of a molecule in the DFT code, with a search for lower electronic states (33 atoms): 32 s on 16 vCPUs (AMD EPYC).", "optB88-vdW single point of a molecule in the DFT code, with a search for lower electronic states (33 atoms): 22 s on 16 vCPUs (AMD EPYC)."]}